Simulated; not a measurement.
{"fragment": "Mo", "formula": "Mo", "covered_by": "F*, 12 in the cell, or 10.7 a nm²", "face": "Mo(110)", "about": "Part of a network of reactions for the thermal atomic layer deposition of Mo on itself. The slab was cut from the crystal at rev-vdW-DF2's lattice (a = 3.149 Å), and is 6.7 Å thick, with its lowest 50% of atoms held. In rev-vdW-DF2's tests of this slab with Cl, CO and an adatom, a finer k-mesh than the energies' moved an energy of adsorption by up to 0.03 eV (1.5%), a wider cell (where the site was the same) by 0.02 eV (0.8%), and more held layers by 0.02 eV (0.9%), where the percentages are of those energies' mean size. ", "method": "Plane-wave PAW DFT in our DFT code. rev-vdW-DF2 made the structures and vibrations, from starts that learned potentials proposed, and r²SCAN+rVV10, optB88-vdW and RPBE are single points on those structures. optB88-vdW is close kin to rev-vdW-DF2, so their agreement shows little. RPBE has no dispersion, so it binds large fragments too weakly, to the slab and to each other. A star marks what is adsorbed. Energies are electronic, with no zero-point energy unless they say so. PET-MAD ran with D3 dispersion. The slab is Mo64, with its lowest 32 atoms held, in a cell of 1.12 nm² by 22.5 Å, with a dipole correction. Its k-mesh is 2×2 shifted for structures and 3×3 for energies, which are extrapolated from a Gaussian smearing of 0.2 eV. Each energy had a search for lower electronic states. rev-vdW-DF2's also tested for a magnet, and the other methods have spin only where it found one. In a bond or a structure the slab's atoms are marked (s) and the layer's (l), and z is from the slab's highest atom under the layer alone. Atoms count as bonded within 1.22 times the sum of their covalent radii plus 0.1 Å, and hollows of different stacking aren't told apart. Wavenumbers are with the slab held still, so by the reduced mass the stretch of a bond to one of its atoms is too low, by up to about half where that atom is much the lighter. The layer is held still too, so the stretch of a heavy atom's bond to one of its light atoms can be several times too low. The layer's copies are spectators, and whatever the equation names is added to them. Every structure has that same count, which stay whole on the slab but are arranged anew, and its energy is taken against the layer alone, as its own search arranged it, which needn't be the lowest way. What is added can squeeze the spectators into the rest of a small cell, which can cost more than on a wide face at this coverage. Only a metal atom that is added, bare or in a complex, may bond to spectators, and not if one of its ligands is their like. Any other bond to one counts as another species, and so as another step. Whether such a layer would form, or last at a process's temperature, isn't tested here.", "the_layer_alone_in_rev-vdW-DF2": {"copies_by_their_bonds": {"F to 3 Mo": 8, "F to 2 Mo": 4}}, "known_errors": ["Against 9 binding energies of H, O and small molecules on Ru, Rh and Ir, derived from measurements, the mean absolute error was 0.33 eV (29% of the mean size) in rev-vdW-DF2, 0.49 (43%) in r²SCAN+rVV10, 0.33 (29%) in optB88-vdW and 0.29 (25%) in RPBE. In rev-vdW-DF2, all of them were too strong. RPBE's error is mostly that of NH₃ and two alkanes, which it binds too weakly or not at all. In rev-vdW-DF2, 7 differences between them of over 0.2 eV (0.61 on average) were 25% off, and 100% had the right sign. So rev-vdW-DF2 missed our pass mark (0.2 eV and 25%, with differences under 50% off and 85% right in sign). Trends between faces are barely tested. No measured case had a halogen, a precursor or a large ligand, or was on Mo or a compound.", "That check is of clean faces. Among spectators only two values were checked, water's binding among O on Ru and CO's barrier to burning among O on Rh (with 0.44 of a layer, against the measured 0.5), and the mean absolute error was 0.18 eV (20% of the mean size) in rev-vdW-DF2, 0.33 (37%) in r²SCAN+rVV10, 0.18 (21%) in optB88-vdW and 0.27 (30%) in RPBE. These are too few for a pass.", "A lower arrangement may exist. A fragment that is no step's reactant has seldom had such a start.", "Of 161 random states and tops on covered faces, a search twice as long from another seed found one lower by over 0.1 eV for 29 (18%), by 1.12 eV at most, and only a higher one for 25. It found one for 1 of the 2 that had none.", "In 14 random cases with no spin in the narrower cells, VASP's r²SCAN+rVV10 gave the saddles' heights over their two ends within 0.008 eV of this program's on average (1.0% of their mean size), and 0.04 eV at worst."], "search": "The learned potential PET-MAD relaxed 72 starts, and then 32 changes to the lowest. Some were set aside, as a spectator rose out of contact with the slab (4 starts). Another learned potential relaxed the lowest again. DFT relaxed 5 of the proposed structures.", "reaction": "Mo(solid) → Mo*", "its_energy_eV": {"covered": {"rev-vdW-DF2": 1.57, "r²SCAN+rVV10": 1.73, "optB88-vdW": 1.53, "RPBE": 1.42, "range": "0.31 eV, 20% of their mean size (0.20 eV without RPBE)", "signs": "agree"}, "clean": {"rev-vdW-DF2": 1.12, "r²SCAN+rVV10": 1.18, "optB88-vdW": 1.03, "RPBE": 0.99}}, "rise_from_the_clean_face_eV": {"rev-vdW-DF2": 0.45, "r²SCAN+rVV10": 0.56, "optB88-vdW": 0.5, "RPBE": 0.42, "range": "0.14 eV, 29% of their mean size (0.11 eV without RPBE)", "signs": "agree"}, "in_rev-vdW-DF2": {"bonded": "Mo to 4 Mo", "bonded_on_the_clean_face": "Mo to 4 Mo", "bonds_to_the_slab_Å": {"Mo1–Mo(s)": [2.38, 2.39, 2.81, 2.83]}, "bader_charge_e": 0.04, "work_function_eV": {"the_layer_alone": 5.59, "with_it": 5.43}, "wavenumbers_cm-1": "73 134 240", "to_the_nearest_spectators_Å": ["Mo1–F(l) 3.42", "Mo1–F(l) 3.46", "Mo1–F(l) 4.04"], "structure_Å": "Mo1 0.00 0.00 1.68; Mo(s) -0.94 -1.23 -0.15; Mo(s) -1.81 1.32 -0.05; Mo(s) 1.76 -1.36 -0.04; Mo(s) 0.92 1.22 -0.14; F(l) -1.74 2.93 1.42; F(l) 2.38 -2.52 1.63; F(l) -3.10 -2.58 1.64"}, "run_times": ["a search for a fragment's layers with the learned potential PET-MAD (90 atoms): 5,253 s on 16 vCPUs (AMD EPYC).", "anneals by molecular dynamics, and relaxations with a learned potential, and not DFT (76 atoms): 202 s on one shared H100.", "relaxations with a learned potential, and not DFT, 2 runs (76 to 77 atoms): 2 to 3 s each on one shared H100.", "rev-vdW-DF2 relaxation of a slab in our DFT code, 10 runs (76 to 77 atoms): 44 to 579 s each on 16 vCPUs (AMD EPYC, Intel Xeon).", "rev-vdW-DF2 single point on a slab in our DFT code, with a search for lower electronic states, 3 runs (76 to 77 atoms): 23 to 289 s each on 16 vCPUs (AMD EPYC).", "a search for a fragment's poses with the learned potential PET-MAD (65 atoms): 32 s on 16 vCPUs (AMD EPYC).", "a search for a fragment's poses among spectators with the learned potential PET-MAD (77 atoms): 191 s on 16 vCPUs (AMD EPYC).", "r²SCAN+rVV10 single point on a slab in our DFT code, with a search for lower electronic states, 2 runs (76 to 77 atoms): 157 to 183 s each on 16 vCPUs (AMD EPYC, Intel Xeon).", "optB88-vdW single point on a slab in our DFT code, with a search for lower electronic states, 2 runs (76 to 77 atoms): 45 to 63 s each on 16 vCPUs (AMD EPYC, Intel Xeon).", "RPBE single point on a slab in our DFT code, with a search for lower electronic states, 2 runs (76 to 77 atoms): 31 to 42 s each on 16 vCPUs (AMD EPYC).", "rev-vdW-DF2 force constants of an adsorbate by finite differences in our DFT code (77 atoms): 311 s on 16 vCPUs (Intel Xeon)."]}